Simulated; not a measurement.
{"formula": "Na2Mn2SiSe6", "space_group": "C2/m", "property": "relaxed structure and formation energy", "method": {"name": "r²SCAN", "program": "dft", "known_error": "On magnetic metals in our tests, it missed measured formation enthalpies by 0.08 eV per atom and volumes by 2% on average. Its competing phases and elements may have used any of our builds. Put on one zero, their energies agreed within 0.13 meV per atom in nine of ten, but about one magnetic run in fifty ended in another state."}, "notes": ["A learned potential took the relaxation's first steps, and DFT finished it. No distortion of lower symmetry was looked for, except any that an order of spins or orbitals brings, so the crystal may be unstable against one.", "The hull is built from a list of measured and predicted phases of these elements, in the same method. Most of those were relaxed by a learned potential and then loosely by DFT, which in a few left the potential's cell as it was.", "In our tests the cohesive energies of 22 transition metals missed by 0.4 eV per atom on average, and a compound carries its elements' errors in proportion.", "The states at the Fermi level are averaged over about 0.1 eV.", "A label such as Se1 counts that element's sites, in the structure's order.", "Our list of phases has no other structure of this formula, so none was compared.", "Without a U, r²SCAN can turn an insulating sulfide or selenide with moments into a metal, as r²SCAN did GaV₄S₈ in our tests, though most such metals had no gap in HSE06 either.", "r²SCAN can give a metal moments that are too large, or that the real one lacks, and can choose the wrong order."], "caution": "Some of these results are doubtful; see the notes after them.", "values": {"formation_energy_eV_per_atom": -0.84, "energy_above_hull_meV_per_atom": 71, "cohesive_energy_eV_per_atom": 3.43, "band_gap_eV": 0.0, "states_at_fermi_level_per_eV_per_atom": 0.2, "unenhanced_sommerfeld_coefficient_mJ_per_K2_per_mol_of_atoms": 0.48, "density_g_per_cm3": 4.4, "volume_Å3_per_atom": 22.57, "magnetic_order": "ferromagnetic", "kind_of_order_is_decided_in_this_method": false, "net_moment_μB_per_formula_unit": 8.0, "dimensions_of_bonding": 3, "is_polar": false, "nearest_neighbours_Å": {"Si–Se": 2.44, "Mn–Se": 2.58, "Na–Se": 2.98}, "neighbours": {"Na": "6 Se (4 at 2.98 and 2 at 3.03 Å) [NaSe₆ octahedron, angles 71 to 105°]", "Mn": "6 Se (2 at 2.58, 2 at 2.60 and 2 at 2.62 Å) [MnSe₆ octahedron, angles 83 to 94°]", "Si": "6 Se (2 at 2.44 and 4 at 2.46 Å) [SiSe₆ octahedron]", "Se1": "1 Si at 2.44 Å, 2 Mn at 2.60 Å and 2 Na at 2.98 Å", "Se2": "1 Si at 2.46 Å, 2 Mn at 2.58 and 2.62 Å and 2 Na at 2.98 and 3.03 Å"}, "shortest_distances_of_other_pairs_Å": {"Mn–Si": 3.64, "Na–Na": 3.65, "Mn–Mn": 3.66}, "lowest_mixture_of_other_formulas": [{"formula": "Na2SiSe3", "space_group": "P2_1/c", "share_of_atoms": 0.545, "formation_energy_eV_per_atom": -1.019, "structure_is_by_analogy": true}, {"formula": "MnSe2", "space_group": "P-3m1", "share_of_atoms": 0.273, "formation_energy_eV_per_atom": -0.675, "structure_is_by_analogy": true}, {"formula": "MnSe", "space_group": "F-43m", "share_of_atoms": 0.182, "formation_energy_eV_per_atom": -0.94, "structure_is_from": "the Materials Project"}], "energy_above_that_mixture_meV_per_atom": 71}, "structure": {"cell": {"a": 6.397, "b": 11.007, "c": 7.395, "beta": 107.53}, "sites": [["Na", "4g", 0, 0.1701, 0], ["Mn", "4h", 0, 0.3311, 0.5], ["Si", "2c", 0, 0, 0.5], ["Se", "4i", 0.2462, 0, 0.3039], ["Se", "8j", 0.2266, 0.1582, 0.7022]], "relaxed_in": "r²SCAN", "before_relaxation": {"source": "a calculated one from the Alexandria database", "space_group": "C2/m", "cell": {"a": 6.375, "b": 11.006, "c": 7.465, "beta": 107.07}, "sites": [["Na", "4g", 0, 0.1682, 0], ["Mn", "4h", 0, 0.3311, 0.5], ["Si", "2c", 0, 0, 0.5], ["Se", "4i", 0.2555, 0, 0.3077], ["Se", "8j", 0.2274, 0.1615, 0.6978]]}}, "notes_on_the_results": {"notes": ["Through its 6 Se, Na shares edges with 3 Na, 4 Mn and 2 Si, and corners with 4 Mn and 2 Si. Through its 6 Se, Mn shares edges with 4 Na, 3 Mn and 3 Si, and corners with 4 Na. Through its 6 Se, Si shares edges with 4 Na and 6 Mn, and corners with 4 Na.", "The formation energy is relative to bcc Na, antiferromagnetic δ-Mn (lower in r²SCAN than its usual form), diamond Si and trigonal Se.", "The MnSe₂ in the mixture lies 46 meV per atom below a measured form, which is in space group Pa-3 (COD 1010097).", "The MnSe in the mixture lies 40 meV per atom below its usual form, which is in space group Fm-3m (COD 1541251).", "The magnetic order is undecided, since the lowest states are too close to rank with confidence.", "It has no gap, as the valence and conduction bands overlap, by at least 0.50 eV."]}, "run_times": {"relaxation_and_ground_state": ["The learned potential PET-OMat, first guess at the structure, which DFT may not use (11 atoms): 10 s on 4 vCPUs (AMD EPYC).", "r²SCAN single point (11 atoms, 45 k-points, spin-polarised): 14 s on 4 vCPUs (Intel Xeon).", "r²SCAN single point, 21 runs (spin-polarised): from 11 s (11 atoms, 180 k-points, light settings) to 2.1 min (44 atoms, 128 k-points) on 16 vCPUs (Intel Xeon), summing to 11 min.", "r²SCAN relaxation, 2 runs (spin-polarised): 26 s (11 atoms, 180 k-points, 5 steps) and 76 s (22 atoms, 80 k-points, 8 steps) on 16 vCPUs (Intel Xeon).", "r²SCAN single point with band energies, 5 runs (11 atoms, 8×8×8 k-mesh, spin-polarised): from 30 s (bands at 22 k-points) to 59 s (bands at 11 k-points) on 16 vCPUs, summing to 4.0 min.", "Together these used 4.5 vCPU-hours."]}}